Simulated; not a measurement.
{"formula": "Y2AlCrO6", "space_group": "P2_1/c", "property": "surface energy and band edges", "of": {"face": "(0 0 1)", "terminations": ["1.5 O (out of 2 O), with AlCr at 0.37 Å beneath it as cut", "0.5 O (out of 2 O), with Y2O2 at 1.49 Å beneath it as cut"]}, "method": {"name": "r²SCAN+U (U = 1 eV on Cr) on a slab", "program": "dft"}, "notes": ["The cut shares one plane's atoms unevenly between the two sides, and a face that ends in a whole plane can have very different values.", "The slab's two sides differ, so its energy and stress are their means, and any pair of numbers is in the order of the terminations.", "With a U, the d or f electrons at a face may have several states, and no other was sought.", "The slab is bare and stoichiometric. A learned potential (PET-OMat) chose its cut.", "The remaining notes are on the crystal's structure and ground state.", "In our tests on oxides, the gap in r²SCAN with a U missed measured ones by 0.5 eV on average, and was about as often too wide as too narrow.", "r²SCAN+U can choose the wrong magnetic order, or give one to a crystal that really has none."], "caution": "Some of these results are doubtful; see the notes after them.", "values": {"mean_surface_energy_J_per_m2": null, "ionisation_energy_eV": null, "electron_affinity_eV": null}, "structure": {"cell": {"a": 5.217, "b": 5.436, "c": 9.102, "beta": 124.91}, "sites": [["Y", "4e", 0.265, 0.0611, 0.75], ["Al", "2a", 0, 0, 0], ["Cr", "2d", 0.5, 0, 0.5], ["O", "4e", 0.1481, 0.0293, 0.2442], ["O", "4e", 0.2447, 0.7068, 0.051], ["O", "4e", 0.3443, 0.1963, 0.049]], "relaxed_in": "r²SCAN+U (U = 1 eV on Cr)", "starting_structure": "a calculated one from the Open Quantum Materials Database", "slab": {"atoms": 120, "thickness_A": 22.4, "surface_cell": {"a": 5.22, "b": 10.87, "gamma": 90.0}}}, "ground_state": {"method": "r²SCAN+U", "program": "dft", "energy_above_hull_meV_per_atom": 3, "magnetic_order": "antiferromagnetic", "kind_of_order_is_decided_in_this_method": false}, "notes_on_the_results": {"notes": ["As cut, the slab has an electric field inside, from a polar cut or from charge that passes between its sides, and it wasn't relaxed. Another termination of this face needn't have one. Such a field tilts a slab's levels, and makes its energy depend on its thickness. So its figures are unreliable, and none is given as a value.", "The cut breaks 19.4 Y–O (2.28 to 2.62 Å), 5.3 Al–O (1.90 to 1.93 Å) and 5.3 Cr–O (1.98 to 1.99 Å) bonds per nm², for the two new faces together.", "The remaining notes are on the crystal's structure and ground state.", "The magnetic order is undecided, since the lowest states are too close to rank with confidence.", "The gap depends on the order: in r²SCAN+U and on the same k-points, another state, with a net moment of 3.0 μB per formula unit, has a gap that is 0.23 eV narrower."], "on_the_method": {"known_error": "None applies, since it gives no value."}}, "run_times": {"this_property": ["The learned potential PET-OMat, first guess at the structure, which DFT may not use (40 atoms): 11 s on 4 vCPUs (AMD EPYC).", "The learned potential PET-OMat, screening and relaxations of candidate slabs, 5 runs: from 1.7 min (at most 96 atoms, 1 face) to 14 min (at most 200 atoms, 10 faces) on 16 vCPUs (AMD EPYC), summing to 23 min.", "r²SCAN+U relaxation in a fixed cell, 6 runs (spin-polarised, cell with vacuum): from 67 s (80 atoms, 4 k-points, 5 steps) to 5.6 min (240 atoms, 4 k-points, 4 steps) on 16 vCPUs (AMD EPYC), summing to 19 min.", "r²SCAN+U single point, 16 runs (spin-polarised): from 23 s (40 atoms, 40 k-points) to 5.5 min (120 atoms, 8 k-points, cell with vacuum) on 16 vCPUs (AMD EPYC), summing to 33 min.", "r²SCAN+U single point, 2 runs (120 atoms, 55 k-points, spin-polarised, cell with vacuum): 15 to 19 min each on 32 vCPUs (AMD EPYC).", "r²SCAN+U single point with band energies, 5 runs (spin-polarised): from 13 s (40 atoms, 12 k-points, bands at 1 k-point) to 12 min (240 atoms, 4 k-points, bands at 14 k-points, cell with vacuum) on 16 vCPUs (AMD EPYC), summing to 23 min.", "HSE06 single point with band energies (40 atoms, 12 k-points, bands at 2 k-points, spin-polarised): 68 s on 16 vCPUs (AMD EPYC).", "HSE06 single point, 3 runs (spin-polarised, cell with vacuum): from 3.2 min (80 atoms, 4 k-points) to 11 min (160 atoms, 2 k-points) on 16 vCPUs (AMD EPYC), summing to 19 min.", "Together these used 49 vCPU-hours.", "These runs were for 5 cuts of its faces together."]}}